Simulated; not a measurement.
{"material": "monolayer arsenene on ZrTe₂", "family": "contacts to monolayer semiconductors", "design": {"channel": "arsenene", "contact": "ZrTe2", "face": null}, "system": "monolayer arsenene on ZrTe₂", "channel": "arsenene", "contact": "ZrTe₂", "contact_structure": "1T", "contact_face": "(0001)", "method": "One unstrained sheet on a slab of the contact, relaxed in r²SCAN+rVV10 by our DFT code, with 0.1 eV of Gaussian smearing, from a structure that the learned potential PET-MAD had chosen and relaxed. The free sheet's HSE06 band edges, with spin–orbit shifts from r²SCAN in VASP, are placed by the electrostatic potential at the sheet's innermost atoms. The values are the cells' weighted mean.", "check_against_measurements": {"summary": "Against published spectra of 18 monolayers on clean conductors (such as those of Bruix et al.), hole barriers were 0.20 eV off (root mean square, and 0.64 at worst), and the change from one channel to another 0.13 eV off, while three monolayer transistors' electron barriers (Xing et al. and Liu et al.) were 0.16 to 0.63 eV under the calculated ones. The change from one contact to another is much less sure: in those spectra it was 0.23 eV off, no better than predicting no change (0.20), and in devices, mostly of thicker flakes that were calculated as one sheet, it was 0.34 eV off against 0.42, a gain that rests on one laboratory's series, with only 5 of 14 large calculated changes measured at half their size or more. One more measured contact gave no result, as its relaxation didn't settle. A later comparison, with one spectrum each of MoSSe, WSSe, PtTe₂, phosphorene, arsenene and PbI₂ (such as that of Sakano et al.), was worse: their hole barriers were 0.38 eV off (0.73 for phosphorene), and a change of channel 0.41 eV, against 0.73 for predicting none. Beyond those, only the dichalcogenides of Mo and W, PtSe₂, InSe and GaSe were compared. The other properties, the metallic compounds and most of the other contacts weren't.", "properties": {"electron barrier": {"bar": "missed, with an error of 0.23 eV in a change of contact in spectra, against 0.20 for predicting no change, though it met the bar in devices and, over all the spectra, for a change of channel", "least_change_taken_as_resolved": "0.45 eV"}, "hole barrier": {"bar": "missed, with an error of 0.23 eV in a change of contact in spectra, against 0.20 for predicting no change, though it met the bar in devices and, over all the spectra, for a change of channel", "least_change_taken_as_resolved": "0.45 eV"}}, "failed": {"a barrier's change between two contacts, against spectra": "an error in a change of 0.23 eV, against a bar of 0.40 and 0.20 for predicting no change, though it beat that against devices"}}, "limits": "This is an ideal, clean and static contact to an undoped sheet, unlike a metal that is evaporated straight onto one. The free sheet's edges are moved rigidly, which leaves out the contact's screening of the gap and the mixing of their states. Barriers read from transistors can be far lower. Only pure Fe, Co and Ni have spin, and no charge density wave is looked for. The sheet can shift one thin slab's work function by up to about 0.3 eV.", "definitions": "The electron barrier is the sheet's conduction edge less the Fermi level, and the hole barrier the Fermi level less its valence edge. The spacing is between the two facing planes of atoms. The work of separation parts the two without letting either relax.", "free_sheet": {"structure": "buckled honeycomb", "lattice_A": [3.559, 3.559], "ionisation_energy_eV": 5.683, "electron_affinity_eV": 3.578}, "values": {"electron_barrier_eV": 1.345, "hole_barrier_eV": 0.76, "work_function_of_slab_underside_eV": 5.039, "vacuum_level_change_on_adding_sheet_eV": -0.102, "rigid_work_of_separation_J_per_m2": 0.235, "spacing_between_outer_planes_A": 3.545}, "cells": [{"contact_thickness": "2 layers", "contact_strains": [0.0112, 0.0112], "area_A2": 98.75, "weight": 0.486, "values": {"electron_barrier_eV": 1.358, "hole_barrier_eV": 0.747, "work_function_of_slab_underside_eV": 5.061, "vacuum_level_change_on_adding_sheet_eV": -0.111, "rigid_work_of_separation_J_per_m2": 0.228, "spacing_between_outer_planes_A": 3.563}, "largest_force_eV_per_A": 0.006, "structure_from_learned_potential": {"cell_A": [[10.678, 0.0, 0.0], [-5.339, 9.248, 0.0], [0.0, 0.0, 29.452]], "symbols": ["As", "As", "As", "As", "As", "As", "As", "As", "As", "As", "As", "As", "As", "As", "As", "As", "As", "As", "Te", "Te", "Te", "Te", "Te", "Te", "Te", "Zr", "Zr", "Zr", "Zr", "Zr", "Zr", "Zr", "Te", "Te", "Te", "Te", "Te", "Te", "Te", "Te", "Te", "Te", "Te", "Te", "Te", "Te", "Zr", "Zr", "Zr", "Zr", "Zr", "Zr", "Zr", "Te", "Te", "Te", "Te", "Te", "Te", "Te"], "positions_A": [[9.043, 0.299, 20.927], [10.839, 1.278, 22.324], [7.29, 3.412, 21.019], [9.059, 4.394, 22.452], [5.526, 6.467, 20.95], [7.282, 7.5, 22.354], [12.626, 0.274, 20.921], [14.401, 1.32, 22.287], [10.802, 3.369, 21.014], [12.627, 4.389, 22.34], [9.086, 6.428, 21.037], [10.878, 7.506, 22.347], [16.191, 0.291, 20.92], [17.95, 1.312, 22.33], [14.391, 3.383, 20.921], [16.142, 4.418, 22.342], [12.62, 6.433, 20.944], [14.399, 7.488, 22.302], [0.001, 0.004, 17.362], [3.812, 1.325, 17.373], [0.774, 3.978, 17.356], [-2.302, 6.613, 17.353], [7.632, 2.631, 17.355], [4.575, 5.284, 17.362], [1.525, 7.935, 17.36], [1.532, 1.756, 15.616], [5.343, 3.073, 15.615], [2.294, 5.721, 15.61], [-0.76, 8.362, 15.615], [-1.522, 4.397, 15.624], [6.102, 7.039, 15.612], [8.396, 0.432, 15.609], [-0.76, 2.209, 13.872], [3.055, 3.524, 13.869], [-0.001, 6.167, 13.873], [-3.049, 8.814, 13.87], [6.868, 4.845, 13.874], [3.816, 7.49, 13.864], [6.1, 0.883, 13.869], [0.0, 0.0, 10.494], [3.814, 1.321, 10.494], [0.763, 3.963, 10.494], [-2.288, 6.606, 10.494], [7.627, 2.642, 10.494], [4.576, 5.284, 10.494], [1.526, 7.926, 10.494], [1.526, 1.762, 8.748], [5.339, 3.082, 8.748], [2.288, 5.725, 8.748], [-0.763, 8.367, 8.748], [-1.526, 4.404, 8.748], [6.102, 7.046, 8.748], [8.39, 0.44, 8.748], [-0.763, 2.202, 7.0], [3.051, 3.523, 7.0], [0.0, 6.165, 7.0], [-3.051, 8.807, 7.0], [6.865, 4.844, 7.0], [3.814, 7.486, 7.0], [6.102, 0.881, 7.0]]}, "structure_after_dft": {"cell_A": [[10.678, 0.0, 0.0], [-5.339, 9.248, 0.0], [0.0, 0.0, 29.452]], "symbols": ["As", "As", "As", "As", "As", "As", "As", "As", "As", "As", "As", "As", "As", "As", "As", "As", "As", "As", "Te", "Te", "Te", "Te", "Te", "Te", "Te", "Zr", "Zr", "Zr", "Zr", "Zr", "Zr", "Zr", "Te", "Te", "Te", "Te", "Te", "Te", "Te", "Te", "Te", "Te", "Te", "Te", "Te", "Te", "Zr", "Zr", "Zr", "Zr", "Zr", "Zr", "Zr", "Te", "Te", "Te", "Te", "Te", "Te", "Te"], "positions_A": [[9.041, 0.305, 20.851], [10.839, 1.27, 22.247], [7.286, 3.411, 20.946], [9.058, 4.394, 22.365], [5.528, 6.465, 20.867], [7.286, 7.5, 22.267], [12.625, 0.277, 20.846], [14.403, 1.318, 22.21], [10.799, 3.363, 20.942], [12.625, 4.383, 22.257], [9.085, 6.427, 20.958], [10.882, 7.504, 22.261], [16.189, 0.29, 20.846], [17.947, 1.314, 22.252], [14.39, 3.379, 20.846], [16.136, 4.423, 22.258], [12.612, 6.426, 20.862], [14.397, 7.484, 22.207], [0.002, -0.003, 17.323], [3.815, 1.322, 17.339], [0.777, 3.976, 17.318], [-2.301, 6.611, 17.314], [7.635, 2.627, 17.316], [4.573, 5.284, 17.323], [1.531, 7.934, 17.322], [1.529, 1.763, 15.579], [5.34, 3.082, 15.579], [2.29, 5.731, 15.563], [-0.762, 8.371, 15.579], [-1.523, 4.405, 15.584], [6.099, 7.046, 15.564], [8.395, 0.44, 15.56], [-0.756, 2.207, 13.823], [3.056, 3.52, 13.823], [-0.002, 6.168, 13.824], [-3.048, 8.813, 13.823], [6.867, 4.84, 13.825], [3.816, 7.486, 13.809], [6.098, 0.881, 13.822], [0.0, 0.0, 10.612], [3.814, 1.321, 10.612], [0.763, 3.963, 10.612], [-2.288, 6.606, 10.612], [7.627, 2.642, 10.612], [4.576, 5.284, 10.612], [1.526, 7.926, 10.612], [1.526, 1.762, 8.864], [5.339, 3.082, 8.864], [2.288, 5.725, 8.864], [-0.763, 8.367, 8.864], [-1.526, 4.404, 8.864], [6.102, 7.046, 8.864], [8.39, 0.44, 8.864], [-0.763, 2.202, 7.11], [3.051, 3.523, 7.11], [0.0, 6.165, 7.11], [-3.051, 8.807, 7.11], [6.865, 4.844, 7.11], [3.814, 7.486, 7.11], [6.102, 0.881, 7.11]]}}, {"contact_thickness": "2 layers", "contact_strains": [-0.0106, -0.0106], "area_A2": 175.55, "weight": 0.514, "values": {"electron_barrier_eV": 1.333, "hole_barrier_eV": 0.772, "work_function_of_slab_underside_eV": 5.017, "vacuum_level_change_on_adding_sheet_eV": -0.093, "rigid_work_of_separation_J_per_m2": 0.241, "spacing_between_outer_planes_A": 3.528}, "largest_force_eV_per_A": 0.008, "structure_from_learned_potential": {"cell_A": [[14.238, 0.0, 0.0], [-7.119, 12.33, 0.0], [0.0, 0.0, 29.737]], "symbols": ["As", "As", "As", "As", "As", "As", "As", "As", "As", "As", "As", "As", "As", "As", "As", "As", "As", "As", "As", "As", "As", "As", "As", "As", "As", "As", "As", "As", "As", "As", "As", "As", "Te", "Te", "Te", "Te", "Te", "Te", "Te", "Te", "Te", "Te", "Te", "Te", "Te", "Zr", "Zr", "Zr", "Zr", "Zr", "Zr", "Zr", "Zr", "Zr", "Zr", "Zr", "Zr", "Zr", "Te", "Te", "Te", "Te", "Te", "Te", "Te", "Te", "Te", "Te", "Te", "Te", "Te", "Te", "Te", "Te", "Te", "Te", "Te", "Te", "Te", "Te", "Te", "Te", "Te", "Te", "Zr", "Zr", "Zr", "Zr", "Zr", "Zr", "Zr", "Zr", "Zr", "Zr", "Zr", "Zr", "Zr", "Te", "Te", "Te", "Te", "Te", "Te", "Te", "Te", "Te", "Te", "Te", "Te", "Te"], "positions_A": [[-0.441, 1.613, 21.096], [1.264, 2.607, 22.6], [-2.236, 4.668, 21.086], [-0.5, 5.713, 22.524], [-4.021, 7.712, 21.085], [-2.242, 8.767, 22.448], [-5.792, 10.821, 21.086], [-4.036, 11.825, 22.511], [3.087, 1.625, 21.25], [4.863, 2.556, 22.709], [1.365, 4.694, 21.268], [3.086, 5.711, 22.737], [-0.423, 7.747, 21.111], [1.32, 8.792, 22.524], [-2.263, 10.836, 21.088], [-0.464, 11.803, 22.486], [6.596, 1.587, 21.216], [8.451, 2.546, 22.546], [4.871, 4.648, 21.392], [6.701, 5.673, 22.703], [3.152, 7.703, 21.259], [4.923, 8.804, 22.581], [1.326, 10.803, 21.08], [3.114, 11.84, 22.433], [10.186, 1.568, 21.063], [11.972, 2.599, 22.44], [8.389, 4.626, 21.216], [10.233, 5.676, 22.494], [6.67, 7.674, 21.235], [8.482, 8.777, 22.497], [4.908, 10.786, 21.084], [6.664, 11.863, 22.448], [0.002, -0.01, 17.57], [3.846, 0.937, 17.554], [1.095, 3.778, 17.56], [-1.651, 6.637, 17.551], [-4.379, 9.487, 17.549], [7.677, 1.905, 17.563], [4.928, 4.744, 17.55], [2.169, 7.581, 17.557], [-0.55, 10.429, 17.553], [11.505, 2.848, 17.572], [8.764, 5.71, 17.555], [6.009, 8.543, 17.56], [3.275, 11.384, 17.573], [1.648, 1.562, 15.773], [5.484, 2.517, 15.772], [2.735, 5.358, 15.772], [-0.004, 8.205, 15.762], [-2.734, 11.052, 15.759], [9.315, 3.471, 15.776], [6.57, 6.316, 15.771], [3.825, 9.155, 15.776], [1.097, 12.005, 15.773], [-1.092, 4.408, 15.771], [-3.833, 7.261, 15.758], [7.662, 10.103, 15.769], [12.048, 0.618, 15.785], [-0.549, 2.203, 13.987], [3.286, 3.156, 13.984], [0.548, 6.001, 13.979], [-2.19, 8.852, 13.97], [-4.934, 11.694, 13.978], [7.124, 4.111, 13.984], [4.376, 6.957, 13.984], [1.642, 9.806, 13.981], [6.029, 0.32, 13.978], [10.957, 5.052, 13.979], [8.208, 7.904, 13.976], [5.468, 10.751, 13.988], [9.863, 1.266, 13.989], [0.0, 0.0, 10.58], [3.833, 0.948, 10.58], [1.095, 3.794, 10.58], [-1.643, 6.639, 10.58], [-4.381, 9.485, 10.58], [7.666, 1.897, 10.58], [4.928, 4.742, 10.58], [2.19, 7.588, 10.58], [-0.548, 10.433, 10.58], [11.5, 2.845, 10.58], [8.762, 5.691, 10.58], [6.024, 8.536, 10.58], [3.286, 11.382, 10.58], [1.643, 1.581, 8.792], [5.476, 2.529, 8.792], [2.738, 5.375, 8.792], [0.0, 8.22, 8.792], [-2.738, 11.066, 8.792], [9.309, 3.478, 8.792], [6.571, 6.323, 8.792], [3.833, 9.169, 8.792], [1.095, 12.014, 8.792], [-1.095, 4.426, 8.792], [-3.833, 7.272, 8.792], [7.666, 10.117, 8.792], [12.047, 0.632, 8.792], [-0.548, 2.213, 7.0], [3.286, 3.162, 7.0], [0.548, 6.007, 7.0], [-2.19, 8.852, 7.0], [-4.928, 11.698, 7.0], [7.119, 4.11, 7.0], [4.381, 6.956, 7.0], [1.643, 9.801, 7.0], [6.024, 0.316, 7.0], [10.952, 5.058, 7.0], [8.214, 7.904, 7.0], [5.476, 10.749, 7.0], [9.857, 1.265, 7.0]]}, "structure_after_dft": {"cell_A": [[14.238, 0.0, 0.0], [-7.119, 12.33, 0.0], [0.0, 0.0, 29.737]], "symbols": ["As", "As", "As", "As", "As", "As", "As", "As", "As", "As", "As", "As", "As", "As", "As", "As", "As", "As", "As", "As", "As", "As", "As", "As", "As", "As", "As", "As", "As", "As", "As", "As", "Te", "Te", "Te", "Te", "Te", "Te", "Te", "Te", "Te", "Te", "Te", "Te", "Te", "Zr", "Zr", "Zr", "Zr", "Zr", "Zr", "Zr", "Zr", "Zr", "Zr", "Zr", "Zr", "Zr", "Te", "Te", "Te", "Te", "Te", "Te", "Te", "Te", "Te", "Te", "Te", "Te", "Te", "Te", "Te", "Te", "Te", "Te", "Te", "Te", "Te", "Te", "Te", "Te", "Te", "Te", "Zr", "Zr", "Zr", "Zr", "Zr", "Zr", "Zr", "Zr", "Zr", "Zr", "Zr", "Zr", "Zr", "Te", "Te", "Te", "Te", "Te", "Te", "Te", "Te", "Te", "Te", "Te", "Te", "Te"], "positions_A": [[-0.438, 1.614, 20.971], [1.259, 2.602, 22.482], [-2.24, 4.663, 20.954], [-0.51, 5.714, 22.387], [-4.036, 7.706, 20.936], [-2.245, 8.763, 22.276], [-5.795, 10.825, 20.951], [-4.032, 11.818, 22.371], [3.097, 1.634, 21.144], [4.866, 2.547, 22.611], [1.372, 4.688, 21.164], [3.077, 5.713, 22.64], [-0.417, 7.735, 20.966], [1.31, 8.789, 22.391], [-2.26, 10.845, 20.942], [-0.464, 11.791, 22.354], [6.596, 1.594, 21.115], [8.459, 2.541, 22.433], [4.869, 4.65, 21.314], [6.708, 5.68, 22.602], [3.15, 7.693, 21.158], [4.922, 8.81, 22.466], [1.326, 10.8, 20.954], [3.115, 11.836, 22.306], [10.181, 1.567, 20.943], [11.971, 2.597, 22.308], [8.377, 4.625, 21.11], [10.234, 5.68, 22.356], [6.656, 7.67, 21.127], [8.487, 8.781, 22.354], [4.904, 10.78, 20.962], [6.664, 11.865, 22.314], [0.0, -0.014, 17.523], [3.846, 0.928, 17.513], [1.09, 3.776, 17.52], [-1.65, 6.64, 17.504], [-4.374, 9.485, 17.503], [7.684, 1.901, 17.522], [4.932, 4.744, 17.524], [2.168, 7.59, 17.516], [-0.55, 10.427, 17.505], [11.509, 2.845, 17.525], [8.775, 5.709, 17.512], [6.015, 8.549, 17.518], [3.277, 11.388, 17.526], [1.648, 1.571, 15.735], [5.483, 2.53, 15.741], [2.736, 5.37, 15.743], [-0.005, 8.216, 15.71], [-2.732, 11.063, 15.706], [9.316, 3.485, 15.733], [6.569, 6.329, 15.738], [3.824, 9.17, 15.736], [1.097, 12.016, 15.726], [-1.094, 4.422, 15.725], [-3.833, 7.276, 15.704], [7.666, 10.116, 15.721], [12.048, 0.631, 15.733], [-0.544, 2.204, 13.943], [3.29, 3.158, 13.951], [0.553, 5.997, 13.937], [-2.188, 8.852, 13.916], [-4.932, 11.697, 13.931], [7.121, 4.114, 13.949], [4.376, 6.954, 13.95], [1.644, 9.805, 13.935], [6.03, 0.325, 13.935], [10.957, 5.052, 13.932], [8.205, 7.903, 13.932], [5.468, 10.748, 13.942], [9.862, 1.269, 13.943], [0.0, 0.0, 10.725], [3.833, 0.948, 10.725], [1.095, 3.794, 10.725], [-1.643, 6.639, 10.725], [-4.381, 9.485, 10.725], [7.666, 1.897, 10.725], [4.928, 4.742, 10.725], [2.19, 7.588, 10.725], [-0.548, 10.433, 10.725], [11.5, 2.845, 10.725], [8.762, 5.691, 10.725], [6.024, 8.536, 10.725], [3.286, 11.382, 10.725], [1.643, 1.581, 8.941], [5.476, 2.529, 8.941], [2.738, 5.375, 8.941], [0.0, 8.22, 8.941], [-2.738, 11.066, 8.941], [9.309, 3.478, 8.941], [6.571, 6.323, 8.941], [3.833, 9.169, 8.941], [1.095, 12.014, 8.941], [-1.095, 4.426, 8.941], [-3.833, 7.272, 8.941], [7.666, 10.117, 8.941], [12.047, 0.632, 8.941], [-0.548, 2.213, 7.148], [3.286, 3.162, 7.148], [0.548, 6.007, 7.148], [-2.19, 8.852, 7.148], [-4.928, 11.698, 7.148], [7.119, 4.11, 7.148], [4.381, 6.956, 7.148], [1.643, 9.801, 7.148], [6.024, 0.316, 7.148], [10.952, 5.058, 7.148], [8.214, 7.904, 7.148], [5.476, 10.749, 7.148], [9.857, 1.265, 7.148]]}}], "run_times": ["starting structure from the learned potential PET-MAD, 2 runs (60 to 110 atoms): 26 to 48 s each on 16 vCPUs (AMD EPYC).", "r²SCAN+rVV10 relaxation in our DFT code (60 atoms): 571 s on 16 vCPUs (Intel Xeon).", "r²SCAN+rVV10 single point in our DFT code (60 atoms): 134 s on 16 vCPUs (AMD EPYC).", "r²SCAN+rVV10 single points on the whole and its two parts in our DFT code (60 atoms): 200 s on 16 vCPUs (Intel Xeon).", "r²SCAN+rVV10 relaxation in our DFT code (110 atoms): 492 s on 60 vCPUs (AMD EPYC).", "r²SCAN+rVV10 single point in our DFT code (110 atoms): 236 s on 60 vCPUs (AMD EPYC).", "r²SCAN+rVV10 single points on the whole and its two parts in our DFT code (110 atoms): 153 s on 60 vCPUs (AMD EPYC)."]}